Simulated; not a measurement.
{"subject": "Segregation of Al in place of Si to the (211) twin boundary of MoSi2 (C11b)", "series": ["Guests in place of Si at the (211) twin boundary of MoSi2 (C11b), in which the guest changes", "Al in place of Si at the grain boundaries of MoSi2 (C11b), in which the boundary changes"], "method": "Plane-wave PAW r²SCAN, at a cutoff of 450 eV, with no spin–orbit coupling, zero-point energy or entropy. The periodic cell has 162 sites and one guest for every 0.85 nm² of the boundary, 8.4 Å from its images. Its size is fixed, and its second boundary, whose atoms are held, is 12.9 Å away. The learned potential PET-MAD proposed forms at the boundary from 46 starts. r²SCAN relaxed 6 of those forms, mostly the likeliest to be lowest. The perfect crystal, in a cell of 81 sites, was searched likewise. Throughout, the perfect crystal included, the guest replaces one Si atom. It may prefer another sort of site, which isn't compared here. A guest beside a vacancy wasn't tried, and a large one may lie lower there. Relaxations ran to 0.015 eV/Å, looser than the program's default, on 4 k-points with a Gaussian smearing of 0.25 eV. Each energy is a single point on 27 k-points, at a smearing of 0.15 eV, with a search for lower electronic states, extrapolated to no smearing. In those the program solves a few k-points and interpolates to the rest, which isn't its default, and the search's trials take a coarser mesh. The other cells' meshes are about as dense. The other methods are such single points on r²SCAN's lowest structures, scaled to their own volume of MoSi2: PBEsol (300 eV, lengths × 0.9978) and RPBE (300 eV, lengths × 1.0101). Neighbours are an element's atoms up to 1.25 times as far as its nearest. A segregation energy is a form's energy less that of the guest's lowest form in the perfect crystal, so a negative one means that the boundary binds it. The perfect crystal's lowest form was also relaxed in r²SCAN in a cell of 432 sites. That changes its lowest energy by -0.05 eV in r²SCAN, -0.03 eV in PBEsol and -0.03 eV in RPBE, and the segregation energies count from there. Whether the guest would dissolve or precipitate isn't tested.", "known_errors": "In our tests on 6 cases in conducting compounds, twice the area moved the lowest segregation energy by 0.03 eV on average (3% of the mean size, and at most 0.05 eV), and the change in the work of separation by 0.02 eV on average (2% of the mean size, and at most 0.03 eV). Harder searches on other potentials found a form over 0.05 eV lower, in the bulk or at the boundary, in 1 of 20 random cases, and on the faces in 1 of 20. The wider cells were of NiAl, RuAl and TiN, the searches were in those, ZrN and TaN, and neither had a silicide or an antisite. In MoSi2 and WSi2 a defect's energy can converge slowly with the cell's size. So a weak binding's sign may differ at a lower coverage. ", "lab_check": "Too few measurements could be compared to pass or fail our segregation energies in conducting compounds. Against the only one, a loosely measured free energy in NiAl, r²SCAN bound the guest too strongly, by 438% of the measured size.", "clean_boundary": {"method": "r²SCAN", "crystal": "C11b", "disorientation_deg": 42.11, "energy_J_m2": 1.551, "excess_volume_A": 0.22, "work_of_separation_J_m2": 3.24, "roomiest_hole_radius_A": 2.23, "roomiest_hole_radius_in_the_bulk_A": 1.73, "repeat_in_coincidence_cells": 1, "found_by": "A search of 886 trials on interatomic potentials, ranked by the learned PET-MAD, varied the grains' slide, the boundary's number of atoms and its repeat, at the crystal's composition. r²SCAN relaxed the lowest candidates, and this is the lowest of those that ended soundly, or the simplest that ties with it."}, "in_the_perfect_crystal": [{"form": "in place of Si", "r²SCAN": {"site_without_the_guest": {"neighbours": "9 Si at a mean 2.88 Å and 5 Mo at a mean 2.60 Å", "Voronoi_volume_A3": 13.4}, "guest_to_neighbours_A": {"Si": [2.58, 2.62, 2.62, 2.62, 2.62, 3.18, 3.18, 3.18, 3.18], "Mo": [2.64, 2.66, 2.66, 2.66, 2.66]}, "guest_Voronoi_volume_A3": 13.6, "largest_move_of_the_host_A": 0.04, "guest_Bader_charge_e": 1.96}}], "at_the_boundary": [{"form": "in place of Si, on the plane (the roomiest site)", "such_places_per_nm2": 3.51, "r²SCAN": {"site_without_the_guest": {"neighbours": "5 Si at a mean 2.67 Å and 6 Mo at a mean 2.85 Å", "Voronoi_volume_A3": 15.3}, "guest_to_neighbours_A": {"Si": [2.55, 2.69, 2.69, 2.7, 2.7, 3.17, 3.17], "Mo": [2.69, 2.69, 2.72, 2.8, 3.21, 3.21]}, "guest_Voronoi_volume_A3": 15.5, "largest_move_of_the_host_A": 0.06, "guest_Bader_charge_e": 1.85, "segregation_energy_eV": -0.62}}, {"form": "in place of Si, 2.5 Å from the plane", "such_places_per_nm2": 7.03, "r²SCAN": {"site_without_the_guest": {"neighbours": "8 Si at a mean 2.84 Å and 5 Mo at a mean 2.63 Å", "Voronoi_volume_A3": 13.9}, "guest_to_neighbours_A": {"Si": [2.58, 2.58, 2.64, 2.67, 2.73, 2.99, 3.12, 3.19], "Mo": [2.64, 2.64, 2.68, 2.72, 2.76]}, "guest_Voronoi_volume_A3": 14.1, "largest_move_of_the_host_A": 0.05, "guest_Bader_charge_e": 1.91, "segregation_energy_eV": -0.1}}, {"form": "in place of Si, 1.2 Å from the plane", "such_places_per_nm2": 7.03, "r²SCAN": {"site_without_the_guest": {"neighbours": "7 Si at a mean 2.73 Å and 4 Mo at a mean 2.59 Å", "Voronoi_volume_A3": 13.9}, "guest_to_neighbours_A": {"Si": [2.49, 2.52, 2.59, 2.65, 2.67, 3.04, 3.06], "Mo": [2.55, 2.63, 2.68, 2.73]}, "guest_Voronoi_volume_A3": 14.3, "largest_move_of_the_host_A": 0.1, "guest_Bader_charge_e": 1.87, "segregation_energy_eV": -0.02}}, {"form": "in place of Si, 2.0 Å from the plane", "such_places_per_nm2": 7.03, "r²SCAN": {"site_without_the_guest": {"neighbours": "5 Si at a mean 2.57 Å and 5 Mo at a mean 2.61 Å", "Voronoi_volume_A3": 13.3}, "guest_to_neighbours_A": {"Si": [2.43, 2.56, 2.59, 2.6, 2.65], "Mo": [2.62, 2.63, 2.65, 2.66, 2.74]}, "guest_Voronoi_volume_A3": 13.7, "largest_move_of_the_host_A": 0.07, "guest_Bader_charge_e": 1.96, "segregation_energy_eV": 0.03}}, {"form": "in place of Si, 3.4 Å from the plane", "such_places_per_nm2": 7.03, "r²SCAN": {"site_without_the_guest": {"neighbours": "5 Si at a mean 2.58 Å and 5 Mo at a mean 2.60 Å", "Voronoi_volume_A3": 13.2}, "guest_to_neighbours_A": {"Si": [2.51, 2.56, 2.58, 2.59, 2.64], "Mo": [2.61, 2.65, 2.65, 2.66, 2.66]}, "guest_Voronoi_volume_A3": 13.4, "largest_move_of_the_host_A": 0.05, "guest_Bader_charge_e": 1.99, "segregation_energy_eV": 0.08}}, {"form": "in place of Si, on the plane (the tightest site)", "such_places_per_nm2": 3.51, "r²SCAN": {"site_without_the_guest": {"neighbours": "5 Si at a mean 2.58 Å and 4 Mo at a mean 2.48 Å", "Voronoi_volume_A3": 13.2}, "guest_to_neighbours_A": {"Si": [2.43, 2.43, 2.54, 2.74, 2.74], "Mo": [2.5, 2.54, 2.56, 2.56]}, "guest_Voronoi_volume_A3": 13.6, "largest_move_of_the_host_A": 0.07, "guest_Bader_charge_e": 1.92, "segregation_energy_eV": 0.28}}], "lowest_form": {"segregation_energy_eV": {"r²SCAN": -0.62, "PBEsol": -0.59, "RPBE": -0.55}, "agreement": "The methods agree on the sign. In r²SCAN, PBEsol and RPBE the boundary binds the guest. They span 0.07 eV, or 11% of the largest."}, "cohesion": {"method": "The cell is parted at the weakest cut that was found for the clean boundary (others may be as weak) by 13 Å of vacuum, with a dipole correction, and relaxed. The change in the work of separation is the guest's energy on the faces less that in its lowest form at the boundary (Rice and Wang's measure), so a positive one strengthens it and a negative one embrittles it. This is ideal brittle parting, with no plasticity, and it matters only as far as the guest gathers there. r²SCAN relaxed 3 of the potential's forms on the faces.", "lab_check": "Too few measurements could be compared to pass or fail our changes to cohesion in conducting compounds. r²SCAN had the right sign for 0 of 2 guests that mechanical tests find to strengthen NiAl's boundaries, or for 2 of 2 with the guest left where the cut finds it. No other compound was checked.", "with_the_guest_in_its_lowest_form_on_or_just_under_either_face": {"form": "in place of Si, 1.2 Å beneath the outermost plane of a face that ends in Mo and Si, though open to the vacuum", "r²SCAN": {"site_without_the_guest": {"neighbours": "5 Si at a mean 2.70 Å and 4 Mo at a mean 2.60 Å"}, "guest_to_neighbours_A": {"Si": [2.52, 2.58, 2.61, 2.71], "Mo": [2.65, 2.67, 2.7, 2.75]}, "largest_move_of_the_host_A": 0.12, "guest_Bader_charge_e": 1.83, "change_in_work_function_eV": -0.04, "segregation_energy_eV": 0.04}, "change_in_work_of_separation_eV_per_guest": {"r²SCAN": 0.66, "PBEsol": 0.57, "RPBE": 0.58}, "at_this_coverage": {"r²SCAN": {"J_m2": 0.12, "percent_of_the_clean_work": 3.8}}, "agreement": "The methods agree on the sign. In r²SCAN, PBEsol and RPBE it raises the work of separation of the boundary. They span 0.09 eV, or 14% of the largest."}, "with_the_guest_left_where_that_cut_finds_it": {"form": "in place of Si, 0.8 Å beneath the outermost plane of a face that ends in Mo and Si, though open to the vacuum", "r²SCAN": {"site_without_the_guest": {"neighbours": "4 Si at a mean 2.55 Å and 4 Mo at a mean 2.60 Å"}, "guest_to_neighbours_A": {"Si": [2.5, 2.52, 2.57, 2.7], "Mo": [2.62, 2.68, 2.71, 2.76]}, "largest_move_of_the_host_A": 0.06, "guest_Bader_charge_e": 1.83, "change_in_work_function_eV": -0.08, "segregation_energy_eV": 0.08}, "change_in_work_of_separation_eV_per_guest": {"r²SCAN": 0.7, "PBEsol": 0.6, "RPBE": 0.62}, "at_this_coverage": {"r²SCAN": {"J_m2": 0.13, "percent_of_the_clean_work": 4.1}}, "agreement": "The methods agree on the sign. In r²SCAN, PBEsol and RPBE it raises the work of this parting, which isn't the easiest. They span 0.10 eV, or 14% of the largest."}}, "structure": {"about": "The lowest form at the boundary, relaxed in r²SCAN, in Å, from the guest outwards. The boundary is normal to z.", "cell": [[9.307, 3.974, 0.0], [-2.864, 7.948, 0.0], [0.0, 0.0, 25.791]], "atoms": "Al 0.00 0.00 0.00; Si 2.19 -1.30 0.00; Mo -1.90 1.04 -1.59; Mo -1.90 1.04 1.59; Si -1.80 -1.56 -1.24; Si -1.81 -1.56 1.24; Si 0.32 2.39 1.23; Si 0.33 2.39 -1.23; Mo 2.43 1.23 0.00; Mo 0.23 -2.79 0.00; Si 0.98 -1.80 2.42; Si 0.98 -1.80 -2.42; Mo 1.02 0.77 2.94; Mo 1.03 0.77 -2.94; Si -1.11 -0.62 3.42; Si -1.11 -0.62 -3.42; Si 3.17 -0.36 1.98; Si 3.17 -0.36 -1.98; Si -2.83 2.68 0.00; Si -1.14 1.91 3.85; Si -1.14 1.91 -3.85; Si 2.13 3.94 0.00; Si -4.00 -0.36 -2.00; Si -4.00 -0.36 2.00; Mo -1.12 -3.20 2.96; Mo -1.12 -3.20 -2.96; Si -2.15 -3.97 0.00; Si -1.85 3.61 -2.00; Si -1.85 3.61 2.00; Si 3.13 2.17 2.44; Si 3.13 2.18 -2.44; Mo 3.16 -2.97 1.56; Mo 3.16 -2.97 -1.56; Si 1.04 3.35 3.42; Si 1.04 3.35 -3.42; Mo -4.79 1.21 0.00; Si 4.36 2.69 0.00; Si -4.03 2.18 -2.46; Si -4.03 2.18 2.46; Si 1.74 -0.90 4.82; Si 1.74 -0.90 -4.82; Mo -3.99 -2.96 -1.57; Mo -3.99 -2.96 1.57; Si -3.28 -2.06 -3.85; Si -3.28 -2.06 3.85; Mo -3.28 0.51 4.35; Mo -3.28 0.51 -4.35; Si 5.35 -1.57 1.23; Si 5.36 -1.57 -1.23; Si -0.42 -2.33 5.25; Si -0.42 -2.33 -5.25; Si 1.72 1.64 5.25; Si 1.73 1.64 -5.25; Mo -0.42 0.25 5.76; Mo -0.42 0.25 -5.76; Mo 1.73 -3.46 4.34; Mo 1.74 -3.46 -4.34; Si 3.87 -2.07 3.84; Si 3.87 -2.07 -3.84; Mo 3.88 0.51 4.33; Mo 3.88 0.51 -4.33; Mo 3.17 4.75 2.95; Mo 3.18 4.75 -2.95; Si -3.25 -4.59 -3.43; Si -3.25 -4.59 3.43; Si -3.27 3.08 4.83; Si -3.27 3.08 -4.83; Si -2.56 -1.15 6.22; Si -2.56 -1.15 -6.22; Si -0.41 2.83 6.21; Si -0.41 2.83 -6.21; Si 3.89 3.08 4.83; Si 3.89 3.08 -4.83; Si -2.57 1.39 6.68; Si -2.56 1.39 -6.68; Mo -2.57 -3.73 5.76; Mo -2.57 -3.73 -5.76; Mo 1.73 4.22 5.75; Mo 1.73 4.22 -5.76; Mo 2.45 -0.01 7.15; Mo 2.45 -0.01 -7.15; Si 2.45 -2.59 6.68; Si 2.45 -2.59 -6.68; Si -5.43 1.64 -5.26; Si -5.43 1.64 5.26; Si 0.31 -1.40 7.64; Si 0.31 -1.40 -7.64; Si 4.60 -1.15 6.21; Si 4.60 -1.15 -6.21; Si 0.29 1.14 8.07; Si 0.30 1.14 -8.07; Mo 0.30 -3.98 7.15; Mo 0.30 -3.98 -7.15; Si 4.59 1.39 6.68; Si 4.59 1.39 -6.68; Si 2.46 2.57 7.64; Si 2.46 2.57 -7.64; Mo -4.71 -0.01 7.15; Mo -4.71 -0.01 -7.15; Si -1.85 -2.84 8.07; Si -1.85 -2.84 -8.07; Mo -1.85 -0.27 8.57; Mo -1.85 -0.27 -8.57; Si -4.70 2.57 7.64; Si -4.70 2.57 -7.65; Mo 0.30 3.70 8.57; Mo 0.30 3.70 -8.57; Si -1.84 2.31 9.05; Si -1.84 2.31 -9.05; Si 3.17 -1.67 9.05; Si 3.17 -1.67 -9.05; Si 2.44 5.11 8.07; Si 2.44 5.11 -8.07; Si 3.14 0.86 9.47; Si 3.14 0.86 -9.47; Mo 1.01 -0.53 9.95; Mo 1.01 -0.53 -9.95; Si 0.99 -3.11 9.47; Si 0.99 -3.11 -9.47; Si -3.99 -1.67 9.05; Si -3.99 -1.67 -9.05; Mo 5.31 -0.27 8.57; Mo 5.31 -0.27 -8.57; Si -4.02 0.86 9.47; Si -4.02 0.86 -9.47; Si -1.10 -1.93 10.45; Si -1.10 -1.93 -10.45; Si 1.05 2.04 10.45; Si 1.05 2.04 -10.45; Si -1.13 0.60 10.90; Si -1.13 0.60 -10.90; Mo -1.14 -4.50 9.95; Mo -1.14 -4.50 -9.95; Mo 3.15 3.44 9.95; Mo 3.15 3.44 -9.95; Mo -3.27 -0.77 11.33; Mo -3.27 -0.77 -11.33; Mo -1.12 3.20 11.33; Mo -1.12 3.20 -11.33; Si 1.02 4.57 10.90; Si 1.02 4.57 -10.90; Si -3.27 -3.38 10.90; Si -3.27 -3.38 -10.90; Si 1.70 -2.16 11.67; Si 1.70 -2.16 -11.67; Mo 3.89 -0.77 11.33; Mo 3.89 -0.77 -11.33; Si 6.06 -1.93 10.45; Si 6.06 -1.93 -10.45; Si -3.31 1.81 11.67; Si -3.31 1.81 -11.67; Si 3.85 1.81 11.67; Si 3.85 1.81 -11.67; Mo -0.34 -0.96 12.89; Si -0.15 1.53 12.89; Si 2.06 0.25 12.89; Si -2.30 -2.44 12.89; Mo 1.81 3.01 12.89; Si -0.09 -3.73 12.89; Si -5.10 0.25 12.89; Si 4.86 -2.44 12.89; Mo -2.49 -4.94 12.89"}, "run_times": ["relaxations with the learned potential PET-MAD, which propose the guest's sites, 3 runs (81 to 162 atoms): 56 to 349 s each on 16 vCPUs (AMD EPYC, Intel Xeon).", "r²SCAN relaxation, 16 runs (81 to 162 atoms): 33 to 1,345 s each on 8 vCPUs (AMD EPYC, Intel Xeon).", "r²SCAN single point, with a search for lower electronic states, in the DFT code, 4 runs (81 atoms): 231 to 308 s each on 8 vCPUs (AMD EPYC).", "PBEsol stresses of the perfect crystal, for its lattice, in the DFT code (3 atoms): 20 s on 16 vCPUs (AMD EPYC).", "PBEsol single point, with a search for lower electronic states, in the DFT code, 4 runs (81 atoms): 78 to 132 s each on 8 vCPUs (AMD EPYC).", "RPBE stresses of the perfect crystal, for its lattice, in the DFT code (3 atoms): 19 s on 16 vCPUs (AMD EPYC).", "RPBE single point, with a search for lower electronic states, in the DFT code, 4 runs (81 atoms): 91 to 137 s each on 8 vCPUs (AMD EPYC).", "r²SCAN single point, with a search for lower electronic states, in the DFT code, 2 runs (162 atoms): 27 to 47 s each on one H200.", "r²SCAN single point, with a search for lower electronic states, in the DFT code, 9 runs (162 to 432 atoms): 30 to 69 s each on one H100.", "PBEsol single point, with a search for lower electronic states, in the DFT code, 5 runs (162 to 432 atoms): 15 to 35 s each on one H100.", "PBEsol single point, with a search for lower electronic states, in the DFT code, 2 runs (162 atoms): 14 to 18 s each on one H200.", "RPBE single point, with a search for lower electronic states, in the DFT code, 6 runs (162 to 432 atoms): 17 to 32 s each on one H100.", "r²SCAN single point, with a search for lower electronic states, in the DFT code (162 atoms): 3,344 s on 16 vCPUs (Intel Xeon).", "r²SCAN single point, with a search for lower electronic states, in the DFT code, in which at least one calculation stopped for want of memory (162 atoms): 1,383 s on 16 vCPUs (AMD EPYC).", "RPBE single point, with a search for lower electronic states, in the DFT code (162 atoms): 22 s on one H200.", "rev-vdW-DF2 stresses of the perfect crystal, for its lattice, in the DFT code (3 atoms): 36 s on 16 vCPUs (Intel Xeon).", "rev-vdW-DF2 single point, with a search for lower electronic states, in the DFT code, 2 runs (81 atoms): 112 to 135 s each on 8 vCPUs (AMD EPYC).", "r²SCAN relaxation (432 atoms): 15 s on one H100.", "rev-vdW-DF2 single point, with a search for lower electronic states, in the DFT code, 2 runs (432 atoms): 21 to 34 s each on one H100."]}